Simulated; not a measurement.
{"formula": "Sr2AuP2", "space_group": "C2/m", "property": "electric field gradients and quadrupole couplings", "method": {"name": "r²SCAN+rVV10", "program": "dft", "known_error": "These runs use's own PAW data, which differ from the ground state's."}, "notes": ["The gradients are for atoms at rest. Vzz is the tensor's principal value of largest size. A coupling is the size of eQVzz/h, for the isotope's tabulated quadrupole moment Q (Stone, IAEA, INDC(NDS)-0833, 2021). A site's number counts its element's sites in the structure's order.", "Spin–orbit coupling is left out, which can move the gradients at and beside Au. In our tests it moved some heavy elements' by next to nothing, and Bi's in Bi₂Se₃ by over half."], "caution": "Some of these results are doubtful; see the notes after them.", "values": {"sites": {"Sr1": {"Vzz_1e21_V_per_m2": -3.97, "asymmetry": 0.76, "isotope": "87Sr", "quadrupole_coupling_size_MHz": 29.3, "highest_NQR_line_MHz": 4.65}, "Sr2": {"Vzz_1e21_V_per_m2": 2.72, "asymmetry": 0.25, "isotope": "87Sr", "quadrupole_coupling_size_MHz": 20.1, "highest_NQR_line_MHz": 3.33}, "Au": {"Vzz_1e21_V_per_m2": 51.3, "asymmetry": 0.14, "Vzz_axis": "at 86° to its shortest bond (to P)", "isotope": "197Au", "quadrupole_coupling_size_MHz": 679, "highest_NQR_line_MHz": 340}, "P1": {"Vzz_1e21_V_per_m2": -7.95, "asymmetry": 1.0}, "P2": {"Vzz_1e21_V_per_m2": 6.61, "asymmetry": 0.11}}}, "structure": {"cell": {"a": 11.299, "b": 4.291, "c": 10.704, "beta": 110.65}, "sites": [["Sr", "4i", 0.0881, 0, 0.4065], ["Sr", "4i", 0.2977, 0, 0.8504], ["Au", "4i", 0.4297, 0, 0.1787], ["P", "4i", 0.0467, 0, 0.923], ["P", "4i", 0.3387, 0, 0.3596]], "relaxed_in": "r²SCAN+rVV10", "starting_structure": "a calculated one from the Alexandria database"}, "ground_state": {"method": "r²SCAN+rVV10", "program": "dft", "energy_above_hull_meV_per_atom": 71, "magnetic_order": "none"}, "notes_on_the_results": {"notes": ["By Löwdin's projections in the DFT code, Au's d orbitals hold 9.60 electrons, and dxy + dx²−y² − (dxz + dyz)/2 − dz² is −0.04, with z along the axis of Vzz. These counts move charge from anions to cations, so they compare only between sites with like neighbours, and to about 0.03 electron. A positive imbalance makes Vzz more positive, but uneven p orbitals, which aren't counted, often outweigh it.", "The gradient at Au is less sure than the known error says. Those of linear gold(I) were 11 to 38% too small, and those of square-planar gold(III) up to 1.9 mm/s off, most of all where the measured one is near zero.", "At Sr1, Sr2, P1 and P2, a coarser mesh of k-points may change the gradient by up to a quarter, or by 0.04 × 10²¹ V/m² where it is small.", "Where the asymmetry is near 1, Vzz's sign and axis say little."]}, "run_times": {"this_property": ["r²SCAN+rVV10 single point with electric field gradients (10 atoms, 1,680 k-points): 34 s on 16 vCPUs (Intel Xeon).", "r²SCAN+rVV10 single point with electric field gradients on a coarser k-mesh as a check (10 atoms, 800 k-points): 81 s on 4 vCPUs (Intel Xeon).", "r²SCAN+rVV10 single point (10 atoms, 400 k-points): 19 s on 16 vCPUs (AMD EPYC).", "Together these used 20 vCPU-minutes."]}}